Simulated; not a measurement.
{"formula": "Ba2LuFeO6", "space_group": "Fm-3m", "property": "phonon spectrum", "method": {"name": "harmonic phonons by finite displacements in r²SCAN+U", "program": "The DFT code for the forces and phonopy 4.13 for the interpolation, with our own scripts for the force constants and sums", "known_error": "In our tests of r²SCAN on magnetic insulators, mostly with a U, the highest optical frequency at Γ, without any longitudinal shift, was typically 1% from the measured one and at worst 35% (17 crystals), and the entropy, which lacks the spins' part, up to 22% too low (4)."}, "notes": ["The force constants are from frozen waves at 4 distinct wavevectors, on a superlattice that is at least 11 Å across.", "Its magnetic state has less symmetry than its space group, as has any distortion that comes with it, which can split modes, and where it makes two kinds of one named point, the softer is listed.", "The LO–TO splitting is from Born charges and ε∞ found by perturbation theory with PBEsol+U, on the crystal as relaxed in PBEsol+U, with a U of 3.5 eV on Fe, so the longitudinal modes and the highest frequency are less sure than the rest.", "The sums over the modes are given whether or not the crystal survives to each temperature, and leave out anharmonicity, thermal expansion and the spins' part.", "An instability between the calculated wavevectors could be missed, as could a weak one to a uniform strain.", "The Debye temperature is that of a Debye spectrum with the same mean frequency, and can lie far from the usual one, which rests on the sound waves.", "The dispersion's lines are in the reciprocal axes of the conventional cell, and run from Γ up to the wave that doubles the primitive cell. A point with * is interpolated, which is least sure for the lowest branches, and can make a real mode imaginary. At ζ = 0 the longitudinal modes have their shift for that direction. The moments make some equivalent directions unlike. Each line is only one of those, and its indices don't say which.", "The remaining notes are on the crystal's structure and ground state.", "In our tests on oxides, the gap in r²SCAN with a U missed measured ones by 0.5 eV on average, and was about as often too wide as too narrow.", "r²SCAN+U can choose the wrong magnetic order, or give one to a crystal that really has none."], "structure": {"cell": {"a": 8.135}, "sites": [["Ba", "8c", 0.25, 0.25, 0.25], ["Lu", "4a", 0, 0, 0], ["Fe", "4b", 0.5, 0.5, 0.5], ["O", "24e", 0.2679, 0, 0]], "relaxed_in": "r²SCAN+U (U = 2.5 eV on Fe)", "starting_structure": "a calculated one from the Alexandria database"}, "values": {"has_imaginary_modes": false, "highest_frequency_cm-1": 666, "optical_frequencies_at_gamma_cm-1": [124, 124, 124, 134, 134, 134, 148, 148, 148, 195, 196, 196, 282, 282, 282, 392, 392, 392, 397, 397, 397, 446, 446, 497, 497, 497, 660], "frequencies_at_zone_boundary_cm-1": {"L": [86, 86, 99, 104, 104, 110, 154, 154, 169, 189, 195, 196, 207, 207, 249, 263, 315, 315, 380, 380, 393, 393, 428, 452, 461, 462, 504, 505, 626, 665], "X": [92, 92, 97, 99, 99, 129, 133, 133, 148, 172, 216, 216, 238, 242, 243, 288, 288, 308, 367, 367, 406, 407, 441, 444, 456, 481, 481, 488, 580, 636]}, "dispersion_cm-1": {"(ζ, 0, 0)": {"ζ = 0": [0, 0, 0, 124, 124, 124, 134, 134, 135, 148, 148, 148, 195, 196, 264, 282, 282, 282, 391, 392, 397, 397, 397, 428, 446, 446, 497, 497, 625, 660], "ζ = 1/2*": [66, 67, 104, 111, 112, 112, 135, 135, 145, 160, 190, 190, 212, 212, 239, 290, 290, 295, 376, 376, 404, 404, 419, 444, 457, 458, 496, 496, 617, 654], "ζ = 1": [92, 92, 97, 99, 99, 129, 133, 133, 148, 172, 216, 216, 238, 242, 243, 288, 288, 308, 367, 367, 406, 407, 441, 444, 456, 481, 481, 488, 580, 636]}, "(ζ, ζ, 0)": {"ζ = 0": [0, 0, 0, 124, 124, 124, 134, 134, 135, 148, 148, 148, 195, 196, 264, 282, 282, 282, 391, 392, 397, 397, 397, 428, 446, 446, 497, 497, 625, 660], "ζ = 1/2*": [77, 80, 102, 105, 111, 120, 136, 153, 158, 192, 195, 199, 202, 227, 238, 279, 298, 314, 380, 385, 390, 391, 437, 445, 456, 467, 496, 498, 625, 650], "ζ = 1": [92, 92, 97, 99, 99, 129, 133, 133, 148, 172, 216, 216, 238, 242, 243, 288, 288, 308, 367, 367, 406, 407, 441, 444, 456, 481, 481, 488, 580, 636]}, "(ζ, ζ, ζ)": {"ζ = 0": [0, 0, 0, 124, 124, 124, 134, 134, 135, 148, 148, 148, 195, 196, 264, 282, 282, 282, 391, 392, 397, 397, 397, 428, 446, 446, 497, 497, 625, 660], "ζ = 1/4*": [57, 57, 94, 112, 117, 117, 137, 144, 144, 167, 174, 174, 202, 202, 260, 274, 298, 298, 384, 384, 397, 397, 412, 441, 454, 455, 501, 501, 623, 665], "ζ = 1/2": [86, 86, 99, 104, 104, 110, 154, 154, 169, 189, 195, 196, 207, 207, 249, 263, 315, 315, 380, 380, 393, 393, 428, 452, 461, 462, 504, 505, 626, 665]}}, "density_of_states": {"bin_width_cm-1": 40, "percent_of_modes": [0, 2, 16, 11, 8, 11, 4, 8, 0, 12, 4, 11, 7, 0, 0, 4, 2]}, "mean_frequency_cm-1": 293, "mean_frequency_by_element_cm-1": {"Ba": 114, "Lu": 139, "Fe": 328, "O": 372}, "debye_temperature_of_the_mean_frequency_K": 561, "widest_gap_cm-1": 75, "branch_groups": [{"branches": 18, "range_cm-1": [0, 315], "kinetic_energy_percent": {"O": 43, "Ba": 33, "Lu": 16}}, {"branches": 10, "range_cm-1": [367, 505], "kinetic_energy_percent": {"O": 83, "Fe": 16}}, {"branches": 2, "range_cm-1": [580, 666], "kinetic_energy_percent": {"O": 96}}], "zero_point_energy_meV_per_atom": 54.4, "vibrational_free_energy_meV_per_atom": {"50 K": 54, "100 K": 52, "200 K": 41, "298 K": 21, "600 K": -78, "1000 K": -267}, "vibrational_entropy_J_per_K_mol_atoms": {"50 K": 1.6, "100 K": 6.2, "200 K": 15.6, "298 K": 23.2, "600 K": 38.9, "1000 K": 51.2}, "isochoric_heat_capacity_J_per_K_mol_atoms": {"50 K": 3.9, "100 K": 9.8, "200 K": 17.2, "298 K": 20.6, "600 K": 23.7, "1000 K": 24.5}, "isochoric_specific_heat_at_298_K_J_per_g_K": 0.343, "mean_on_site_force_constant_N_per_m": {"Ba": 116, "Lu": 237, "Fe": 400, "O": 149}, "rms_displacement_along_one_axis_at_298_K_Å": {"Ba": 0.072, "Lu": 0.058, "Fe": 0.052, "O": 0.081}, "rms_displacement_along_one_axis_at_0_K_Å": {"Ba": 0.034, "Lu": 0.028, "Fe": 0.033, "O": 0.058}}, "ground_state": {"method": "r²SCAN+U", "program": "dft", "energy_above_hull_meV_per_atom": 6, "magnetic_order": "antiferromagnetic"}, "notes_on_the_results": {"notes": ["The optical frequencies at Γ are without the shift of the longitudinal modes, which takes none above the highest.", "The zone's boundary is listed only where a wave doubles the cell. The softest mode there has 65% of its kinetic energy on Ba and 32% on Lu, and moves the atoms mostly across the wavevector. Ba moves furthest.", "The forces are those of its calculated antiferromagnetic order at 0 K."]}, "run_times": {"this_property": ["r²SCAN+U single point (20 atoms, 108 k-points, spin-polarised): 47 s on 4 vCPUs (Intel Xeon).", "r²SCAN+U single point, 34 runs (spin-polarised): from 15 s (20 atoms, 108 k-points) to 74 s (40 atoms, 54 k-points) on 16 vCPUs, summing to 19 min.", "PBEsol+U single point, 2 runs (20 atoms, spin-polarised): 19 s (32 k-points) and 43 s (196 k-points) on 4 vCPUs (Intel Xeon).", "PBEsol+U relaxation (20 atoms, 32 k-points, spin-polarised, 5 steps): 37 s on 4 vCPUs (Intel Xeon).", "PBEsol+U single point with band energies, 2 runs (20 atoms, 196 k-points, spin-polarised): 8 s (bands at 22 k-points) and 32 s (bands at 47 k-points) on 16 vCPUs.", "PBEsol+U DFPT permittivity and Born charges with their ground state (20 atoms, 108 k-points, further k-points of its own for the field's response, spin-polarised): 3.5 min on 16 vCPUs (Intel Xeon).", "phonopy, phonon spectrum and thermal properties from given force constants (10 atoms): 4 s on 4 vCPUs (AMD EPYC).", "phonopy, phonon density of states from given force constants (10 atoms): 3 s on 4 vCPUs (AMD EPYC).", "phonopy, phonon dispersion from given force constants (10 atoms): 1 s on 4 vCPUs (AMD EPYC).", "Together these used 6.4 vCPU-hours."]}}